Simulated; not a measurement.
{"formula": "CrNb3Se6", "space_group": "P6_322", "property": "band gap", "method": {"name": "HSE06, without phonons or spin–orbit coupling", "program": "dft", "known_error": "In our tests HSE06 left no gap in two magnets that are measured to have one of about 1 eV or more."}, "notes": ["The calculation keeps the crystal's symmetry, so it could miss a gap that needs orbitals or charges to order, or atoms to pair.", "The remaining notes are on the crystal's structure and ground state.", "Without a U, r²SCAN can turn an insulating sulfide or selenide with moments into a metal, as r²SCAN did GaV₄S₈ in our tests, though most such metals had no gap in HSE06 either.", "r²SCAN can give a metal moments that are too large, or that the real one lacks, and can choose the wrong order."], "structure": {"cell": {"a": 6.041, "c": 12.855}, "sites": [["Cr", "2c", "1/3", "2/3", 0.25], ["Nb", "2a", 0, 0, 0], ["Nb", "4f", "1/3", "2/3", 0.5011], ["Se", "12i", 0.002, 0.3327, 0.8704]], "relaxed_in": "r²SCAN", "starting_structure": "a calculated one from the Materials Project"}, "values": {"band_gap_eV": 0.0}, "ground_state": {"method": "r²SCAN", "program": "dft", "energy_above_hull_meV_per_atom": 0, "band_gap_eV": 0.0, "magnetic_order": "ferromagnetic"}, "notes_on_the_results": {"notes": ["The valence and conduction bands overlap, by at least 0.21 eV.", "It isn't counted as a half-metal in HSE06: the minority spin has a gap of 0.81 eV, but the Fermi level lies at or beyond its lower edge."]}, "run_times": {"this_property": ["HSE06 single point with band energies, 2 runs (20 atoms, 75 k-points, bands at 11 k-points, spin-polarised): 4.4 min each on 32 vCPUs (AMD EPYC).", "PBEsol+U single point, 6 runs (20 atoms, 12 k-points, spin-polarised): 23 to 49 s each on 4 vCPUs (Intel Xeon), summing to 3.9 min.", "PBEsol+U search for the lowest filling of the orbitals (20 atoms, 12 k-points, spin-polarised, light settings): 14 min on 4 vCPUs (Intel Xeon).", "Together these used 5.9 vCPU-hours."]}}